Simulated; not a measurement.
{"molecule": "Si(nPr)Cl3", "what": "The cross section and rate for the ionisation of trichloro(propyl)silane by electrons, with its polarisability, in the gas", "formula": "C3H7Cl3Si", "ligands": {"nPr": "propyl"}, "about": "Each species is calculated as one molecule in vacuum, in its lowest form found. Molecules are chosen to fill series, and some have never been made.", "series": ["The ions of SiCl3X, in the gas", "The ions of Si(nPr)X3, in the gas", "The ions of Si(nPr)Clₙ, in the gas"], "method": {"structure": "The lowest form found of the neutral, a singlet, from starts that the learned potential OrbMol-v2 proposed. It was relaxed in ωB97X-D3(BJ), in PySCF.", "cross_section": "The binary-encounter-Bethe (BEB) model of Kim and Rudd (Phys. Rev. A 50, 3954), a formula with no fitted constant, on the binding and kinetic energies of Hartree–Fock orbitals from PySCF 2.15.1. Those are in def2-TZVP. The level with the largest share (97%) of the orbital that ωB97X-D3(BJ)'s ion lacks is moved to ωB97M-V's vertical ionisation energy, as is any that lies above that, and the others keep Hartree–Fock's energies, which are often too deep. The rates depend strongly on those levels, so they're rougher than the peak. It's the total over all the ions that a collision gives, but leaves out excitation followed by autoionisation. Orbitals of like energies are listed together. Atoms beyond Ne have that basis uncontracted, and SBKJC core potentials, after Huo and Kim (Chem. Phys. Lett. 319, 576). Ionisation from those cores is left out.", "on_G₀W₀'s_levels": "The same sum, on ωB97X-D3(BJ)'s orbitals in that basis, with their binding energies from PySCF's G₀W₀ (density-fitted, by analytic continuation), and with no level moved. Each estimates a band of the photoelectron spectrum, without spin–orbit coupling, though beyond about 20 eV a real band often breaks up into satellites. Levels that DFT puts deeper than 40 eV only keep DFT's energies, and are marked so. A level's make-up is Löwdin's, in the free atoms' orbitals.", "dipole_and_polarisability": "ωB97M-V without its VV10 term, in PySCF, with all electrons in x2c-TZVPPall and diffuse functions. The polarisability is the electronic part alone, from the dipole in small static fields."}, "checks_against_measurements": ["On 13 measured peak cross sections of main-group molecules (etchants, CO2 and halides of Si, Ga, Ge and Sn), BEB on Hartree–Fock's levels is off by a mean of 1.54 Å² (20.6%), and it misses the limits that were set beforehand (20% in values, 50% in their differences, and 85% of those with the right sign). Its mean signed error is -9.8%, and its largest is 3.71 Å². Its differences between related molecules are 38% off, and 10 of the 11 that are clearly not zero have the right sign. On those 13, BEB on G₀W₀'s levels is off by 22.7%, and misses the limits too. On 7 more (alcohols, oxides of nitrogen and C2H2), which are too few to judge, the two are off by 12.5% and 20.6%, or 16.1% and 19.5% with a rough value for SiMe4.", "The rates, and the cross sections away from the peak, aren't checked.", "On 240 measured photoelectron bands up to 20 eV, of 50 small closed-shell molecules with no metal (matched in order), G₀W₀ is off by a mean of 0.24 eV (1.6%) and at most 1.0 eV, which passes the limit of 3% that was set beforehand. On 58 measured first bands of closed shells, many with heavy atoms, G₀W₀ is off by a mean of 0.15 eV (1.3%) and at most 0.5 eV, which passes the limit of 3% that was set beforehand. Radicals' aren't checked.", "On 16 measured polarisabilities (of hydrides, halides, three metallocenes and OsO4), ωB97M-V is off by a mean of 0.31 Å³ (3.6%), which passes the limit of 6% that was set beforehand, as do its trends. It had no case like this one, so this counts as unchecked."], "vertical_ionisation_energy_eV": {"ωB97M-V": 10.98, "PBE0-D3(BJ)": 10.62, "r²SCAN-D4": 10.35, "B2GP-PLYP-D3(BJ)": 10.91, "CCSD(T)": 11.1}, "Hartree–Fock_orbitals_[binding_eV,kinetic_eV,electrons]": [[12.0, 30.5, 2, "moved to the ionisation energy"], [12.4, 25.1, 2], [12.8, 24.6, 4], [13.3, 28.1, 4], [13.7, 24.2, 4], [14.1, 27.0, 2], [15.0, 25.4, 4], [15.8, 23.3, 4], [16.3, 25.0, 2], [17.7, 22.7, 2], [19.0, 19.1, 2], [22.4, 32.5, 2], [25.7, 34.1, 2], [29.2, 33.8, 2], [29.9, 14.9, 4], [31.2, 12.8, 2], [305.7, 435.9, 6]], "BEB_cross_section_Å²": {"12 eV": 0.111, "15 eV": 1.54, "20 eV": 6.02, "30 eV": 12.5, "50 eV": 18.0, "70 eV": 19.1, "100 eV": 18.5, "200 eV": 14.5, "500 eV": 8.38, "1000 eV": 5.04}, "its_peak": {"eV": 73, "Å²": 19.1}, "BEB_rate_coefficient_for_Maxwellian_electrons_m³_per_s": {"kT = 2 eV": {"value": 2.2e-16, "with_the_methods'_highest_and_lowest_ionisation_energies": [2.1e-16, 2.5e-16]}, "kT = 3 eV": {"value": 2.5e-15, "with_the_methods'_highest_and_lowest_ionisation_energies": [2.4e-15, 2.6e-15]}, "kT = 5 eV": {"value": 2e-14, "with_the_methods'_highest_and_lowest_ionisation_energies": [2e-14, 2.1e-14]}, "kT = 10 eV": {"value": 1.2e-13, "with_the_methods'_highest_and_lowest_ionisation_energies": [1.2e-13, 1.2e-13]}}, "on_G₀W₀'s_levels": {"G₀W₀_levels_[binding_eV,kinetic_eV,electrons,make-up]": [[11.3, 31.1, 2, "48% C 2p, 39% Cl 3p"], [11.7, 25.4, 2, "99% Cl 3p"], [12.1, 24.9, 4, "96% Cl 3p"], [12.5, 28.4, 2, "43% H 1s, 42% C 2p"], [12.6, 29.6, 2, "42% C 2p, 31% Cl 3p"], [12.9, 24.1, 4, "78% Cl 3p"], [13.2, 27.4, 2, "48% Cl 3p, 36% C 2p"], [14.0, 26.6, 2, "44% C 2p, 28% H 1s"], [14.2, 25.6, 2, "42% Cl 3p, 35% C 2p"], [14.8, 23.2, 4, "50% Cl 3p, 24% C 2p"], [15.2, 25.2, 2, "56% C 2p"], [16.5, 23.0, 2, "63% C 2p, 26% H 1s"], [17.6, 19.4, 2, "44% Cl 3p"], [20.1, 33.2, 2, "34% H 1s, 32% C 2s"], [22.7, 34.7, 2, "48% C 2s, 27% H 1s"], [25.3, 15.0, 4, "85% Cl 3s"], [25.3, 34.6, 2, "61% C 2s, 23% H 1s"], [26.4, 12.6, 2, "71% Cl 3s"], [279.8, 435.5, 6, "99% C 1s", "DFT's"]], "BEB_cross_section_Å²": {"12 eV": 0.0949, "15 eV": 2.28, "20 eV": 7.47, "30 eV": 14.7, "50 eV": 20.4, "70 eV": 21.4, "100 eV": 20.6, "200 eV": 15.9, "500 eV": 9.12, "1000 eV": 5.47}, "its_peak": {"eV": 70, "Å²": 21.4}, "BEB_rate_coefficient_for_Maxwellian_electrons_m³_per_s": {"kT = 2 eV": 3e-16, "kT = 3 eV": 3.2e-15, "kT = 5 eV": 2.5e-14, "kT = 10 eV": 1.4e-13}, "agreement": "Its first level, at 11.30 eV, is 3% above ωB97M-V's vertical ionisation energy. Its peak is 12% above that on Hartree–Fock's levels, and its rate at kT = 3 eV is 31% above theirs."}, "in_ωB97M-V": {"dipole_moment_D": 2.15, "mean_polarisability_Å³": 15.2}, "atoms_in_ωB97X-D3(BJ)_Å": "Si 0.000 0.000 0.000; C -4.220 0.073 0.114; C -2.773 0.087 0.602; C -1.760 -0.015 -0.547; H -4.418 0.918 -0.567; H -4.445 -0.856 -0.435; H -4.926 0.147 0.956; H -2.583 1.011 1.175; H -2.610 -0.746 1.307; H -1.913 -0.944 -1.124; H -1.887 0.820 -1.258; Cl 0.435 1.723 0.995; Cl 1.250 -0.144 -1.600; Cl 0.385 -1.560 1.252", "run_times": ["ωB97X-D3(BJ) relaxations of a neutral species, with its vibrations, and its single points in four functionals and with spin–orbit coupling, and its ions at that structure, its Hartree–Fock orbitals and its dipole in small fields, in PySCF (14 atoms): 575 s on 8 vCPUs (AMD EPYC).", "ωB97X-D3(BJ) single points of a neutral and its cation, with the neutral's Hartree–Fock orbitals and G0W0 levels, in PySCF (14 atoms): 77 s on 8 vCPUs (AMD EPYC)."]}